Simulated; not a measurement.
{"formula": "Ca2Zr3O8", "space_group": "C2/m", "property": "band gap under pressure", "method": {"name": "r²SCAN, from cells of slightly less and more volume with the shape and atoms relaxed, at 0 K", "program": "dft", "known_error": "In our tests of r²SCAN on nine mostly stiff crystals without moments, the gap's dE/d ln V was on average 1.0 eV from the measured one and its dE/dP 7 meV per GPa, though a soft crystal's error per GPa can be many times that."}, "notes": ["The remaining notes are on the crystal's structure and ground state.", "The gap in r²SCAN is typically 20 to 30% too narrow, by our tests."], "caution": "Some of these results are doubtful; see the notes after them.", "structure": {"cell": {"a": 11.301, "b": 6.514, "c": 5.422, "beta": 111.2}, "sites": [["Ca", "4i", 0.2799, 0, 0.849], ["Zr", "2a", 0, 0, 0], ["Zr", "4h", 0, 0.2639, 0.5], ["O", "4i", 0.1017, 0, 0.4138], ["O", "4i", 0.3968, 0, 0.5687], ["O", "8j", 0.1109, 0.2185, 0.8974]], "relaxed_in": "r²SCAN", "starting_structure": "a calculated one from the Open Quantum Materials Database"}, "values": {"gap_slope_with_pressure_meV_per_GPa": 2.4, "gap_slope_with_log_volume_eV": -0.28, "least_direct_gap_slope_with_log_volume_eV": -0.31, "hydrostatic_bulk_modulus_GPa": 118}, "ground_state": {"method": "r²SCAN", "program": "dft", "energy_above_hull_meV_per_atom": 59, "band_gap_eV": 4.33, "magnetic_order": "none"}, "notes_on_the_results": {"notes": ["With 2% less and more volume (steps of 0.02 in ln V), and the shape and atoms relaxed, the pressure changes by +2.46 and −2.24 GPa, which is a bulk modulus of 118 GPa. Each 1% of volume changes a by 0.45%, b by 0.22% and c by 0.25%, and the angles too.", "The r²SCAN gap changes by +5 meV when squeezed and by −6 meV when stretched, so dE/d ln V is −0.28 eV and dE/dP is 2.4 meV per GPa.", "The least direct gap changes by +6 meV when squeezed and by −7 meV when stretched, so its dE/d ln V is −0.31 eV and its dE/dP is 2.6 meV per GPa.", "A slope of under 1 eV in the volume is within the method's error, so even its sign is unsure.", "The remaining notes are on the crystal's structure and ground state.", "Learned potentials relaxed some other structures of this formula and put them higher, and DFT didn't calculate them, so one may still be lower."]}, "run_times": {"this_property": ["r²SCAN relaxation in a fixed cell, 7 runs (13 atoms, 216 k-points): from 7 s (1 step) to 62 s (5 steps) on 16 vCPUs, summing to 2.2 min.", "r²SCAN single point with band energies, 3 runs (13 atoms, 60 k-points): from 14 s (bands at 71 k-points) to 15 s (bands at 67 k-points) on 4 vCPUs (AMD EPYC), summing to 43 s.", "Together these used 39 vCPU-minutes."]}}